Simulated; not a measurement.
{"formula": "CeNi2B2C", "space_group": "I4/mmm", "property": "magnetic ordering temperature, exchange couplings and magnons", "method": {"name": "r²SCAN linear response, with a classical Monte Carlo", "program": "The DFT code and UppASD 6.0.2"}, "notes": ["The spins are turned slightly, with all the electrons free to relax, and the energy is mapped on E = −Σ J e·e over pairs of unit vectors, so a positive J favours parallel spins.", "The response is on a k-mesh of 1,728 points, with 72 empty bands and a smearing of 0.1 eV.", "The Curie–Weiss temperature is much rougher than an ordering temperature, and can have the wrong sign where couplings compete.", "The remaining notes are on the crystal's structure and ground state.", "r²SCAN leaves the 4f electron of trivalent Ce at the Fermi level, which can make an insulator a metal. A partly filled 4f shell has several states in r²SCAN, and a calculation can end in one that is up to 0.1 eV per atom above the lowest.", "r²SCAN can give a metal moments that are too large, or that the real one lacks, and can choose the wrong order."], "caution": "Some of these results are doubtful; see the notes after them.", "structure": {"cell": {"a": 3.633, "c": 10.104}, "sites": [["Ce", "2a", 0, 0, 0], ["Ni", "4d", 0, 0.5, 0.25], ["B", "4e", 0, 0, 0.3518], ["C", "2b", 0, 0, 0.5]], "relaxed_in": "r²SCAN", "starting_structure": "a calculated one from the Materials Project"}, "values": {"curie_temperature_K": null}, "measured": ["Measurements find no magnetic order, by magnetic susceptibility (Carter et al., Physical Review B, 1995)."], "ground_state": {"method": "r²SCAN", "program": "dft", "energy_above_hull_meV_per_atom": 0, "magnetic_order": "ferromagnetic"}, "notes_on_the_results": {"notes": ["Because of the f moments of Ce, none of the figures below is given as a value.", "In this calculation it is a metal. Its spins are Ce 0.53 μB, with what they induce around them. Spin–orbit coupling is left out, and the functional describes the f moments of Ce badly, so what follows may be far from the truth.", "The chief couplings in meV, each with the first atom's number of such neighbours: Ce–Ce +1.51 (4 at 3.63 Å), +0.12 (4 at 5.14 Å), +3.04 (8 at 5.67 Å), −0.13 (16 at 7.65 Å), −0.07 (8 at 8.12 Å), +0.13 (8 at 9.21 Å). They are chosen by strength, number and nearness, and the strongest left out is Ce–Ce −0.44 (2 at 10.10 Å).", "All of one atom's couplings add up to: Ce +28.5 meV. The model fades them out between 7 and 14 Å, and each sum is of the faded ones, though the chief couplings are given whole.", "In the model this order is stable against every small turn, so no spiral, canting or other order lies lower.", "In a classical Monte Carlo (UppASD) it orders at 85 K, against 110 K in mean field. Moments this small change their size as they turn, which the model leaves out, so the temperatures may be wrong by a factor of two or more. The Curie–Weiss temperature is +110 K.", "Magnons, by UppASD's linear spin-wave theory without anisotropy: their band is 172 meV wide, and the stiffness D of ħω = Dq² is 295 meV Å², the geometric mean of three principal values that run from 160 to 960. That is an exchange stiffness A of 0.95 pJ/m. The higher magnons would be broadened by the electrons' spin flips."]}, "run_times": {"this_property": ["r²SCAN single point (6 atoms, 243 k-points, spin-polarised, light settings): 16 s on 4 vCPUs (AMD EPYC).", "r²SCAN single point with exchange couplings (6 atoms, 1,728 k-points, spin-polarised): 6.8 min on 16 vCPUs (AMD EPYC).", "UppASD, classical Heisenberg Monte Carlo temperature scan with the model's ground state and spin waves (1 spin and 87 couplings per cell, supercells of some thousands of spins): 26 s on 16 vCPUs (AMD EPYC).", "Together these used 2.0 vCPU-hours."]}}